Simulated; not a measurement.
{"formula": "La2Cu2Al3", "space_group": "C2/m", "property": "optical response and colour of a metal", "method": {"name": "r²SCAN", "program": "dft", "known_error": "In our tests on 21 metals, its reflectance near 633 nm missed the measured one by 4 percentage points in the median, but by 19 to 28 in copper, TiN and AuAl₂, and in an earlier test by 38 in VN."}, "notes": ["The spectrum is that of independent particles, without local fields or spin–orbit coupling. The free electrons' damping isn't calculated, but taken as 0.1 eV. The transitions between bands are smeared by 0.1 eV, and their lifetimes, which would smooth peaks and dips, are left out.", "A reflectance is a flat surface's at normal incidence, and the colour is that of its mirror reflection in daylight. They and ε are means over polarisations. The film is free-standing and has that mean ε, and the sunlight is AM1.5G. The sphere is far smaller than the wavelength, and a value for a range is a mean over photon energy.", "r²SCAN puts the filled d bands of Cu too high, so any transitions from them begin too low, in a true metal by some tenths of an eV. r²SCAN misplaces the f levels of La, so the transitions from or to them are unreliable.", "The lowest plasmon is taken as the first energy at which ε₁ rises through zero with an ε₂ under 2, or under 5 if that zero is sharp. The strongest peak of energy loss can lie far higher. Over 8 eV ε₁ often grazes zero, so the plasmon can be many eV wide, and another zero could have counted. Its energy hasn't been tested against measurement."], "structure": {"cell": {"a": 11.265, "b": 4.163, "c": 7.383, "beta": 123.11}, "sites": [["La", "4i", 0.3724, 0, 0.2355], ["Cu", "4i", 0.3655, 0, 0.8014], ["Al", "2a", 0, 0, 0], ["Al", "4i", 0.1552, 0, 0.4324]], "relaxed_in": "r²SCAN", "starting_structure": "a calculated one from the Alexandria database"}, "values": {"unscreened_plasma_energy_of_free_electrons_eV": 3.5, "least_unscreened_plasma_energy_over_polarisations_eV": 2.99, "polarisation_of_plasmon_and_onset": "in the direction in which the crystal conducts best", "lowest_plasmon_eV": 12.73, "interband_onset_eV": null, "reflectance_percent": {"450 nm": 59, "550 nm": 59, "633 nm": 57, "650 nm": 56}, "permittivity_at_633_nm": {"ε1": -0.63, "ε2": 24}, "interband_ε2": {"0.5 eV": 76, "0.75 eV": 44, "1 eV": 34, "1.25 eV": 30, "1.5 eV": 25, "2 eV": 24, "3 eV": 12, "5 eV": 7.8}, "plasmonic_quality_−ε1/ε2_at_633_nm": 0.03, "colour_CIELAB": {"L*": 81, "a*": -1, "b*": 0, "C*": 1}, "sunlight_absorbed_by_an_opaque_piece_percent": 40, "daylight_through_a_10_nm_film_percent": 19, "width_of_hyperbolic_range_eV": 0.0, "absorption_of_a_small_sphere_in_water_um2_per_um3": {"400 to 700 nm": 15, "700 to 1350 nm": 5.3}, "mean_interband_ε2_from_800_to_2500_nm": 39}, "ground_state": {"method": "r²SCAN", "program": "dft", "energy_above_hull_meV_per_atom": 33, "magnetic_order": "none"}, "notes_on_the_results": {"notes": ["The free electrons' plasma energy is 3.50 eV (3.8 at 46° from a, 3.7 along b and 3.0 at 13° from c). The plasmon is given for light polarised in the direction in which the crystal conducts best. That polarisation's ε₁ first rises through zero at 1.74 eV, but with an ε₂ of 27 that is too damped to count as a plasmon. The lowest zero that is sharp, or has little loss, is the plasmon at 12.73 eV.", "For light polarised in the direction in which the crystal conducts best, the ε₂ of the transitions between bands is already over 1 at 0.3 eV, the lowest energy that is looked at, so no onset is given. A clear window, in which it stays under 1 just above the plasmon, is looked for only where the plasmon lies under 5 eV.", "At 633 nm, by axis, ε is −3.0 + 29i at 55° from c, −0.11 + 23i at 22° from a and 1.3 + 20i along b. Depending on the polarisation, the reflectance runs from 53 to 61%, a contrast of 9 points by the unrounded values.", "The absorption of a small sphere of it in water has no strong, clear peak between 0.5 and 5 eV, but rises to 67 μm² per μm³ by 5 eV. The sphere's plasmon needs ε₁ near −3.5 and a small ε₂.", "From 0.67 eV to 2.18 eV, ε₁ is negative for one polarisation and positive for another, and that is the widest of several such stretches. But to count as hyperbolic it has to be larger in size than ε₂ in both, and no such range is 0.05 eV wide. Within that stretch it comes nearest at 0.80 eV, where ε is −20 + 39i along b and 6.8 + 40i at 28° from c."]}, "run_times": {"this_property": ["r²SCAN single point with independent-particle optics (7 atoms, 450 k-points, 101 bands, k·p interpolation between the k-points): 1.8 min on 4 vCPUs (AMD EPYC)."]}}